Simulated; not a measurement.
{"formula": "V4Mn5Fe", "space_group": "P4/mmm", "property": "plasma frequency and Fermi velocity", "method": {"name": "r²SCAN", "program": "The DFT code and BoltzTraP2 26.3.1", "known_error": "In our tests on 28 metals, its plasma frequencies missed the measured ones by 13% in the median and were mostly too high, most of all in the magnets Fe and FeSn, at 1.7 and 2.6 times the measured."}, "notes": ["BoltzTraP2 interpolated the bands from 972 irreducible k-points. The sums over the Fermi surface are at 300 K, without spin–orbit coupling. The plasma frequency is Drude's, unscreened. All electrons are taken to have one mean free path λ, which isn't calculated. Correlations that make electrons heavier are left out.", "These are the figures of the magnetic order that is given, and can change much with that order.", "The remaining notes are on the crystal's structure and ground state.", "r²SCAN puts the magnetic metals Cr, Fe and Co too low in energy beside many of their compounds, so one that has been made can seem unstable, most of all where that element is among its competing phases.", "r²SCAN can give a metal moments that are too large, or that the real one lacks, and can choose the wrong order.", "r²SCAN's large moments on V made several metals' volumes over 5% too large in our tests."], "structure": {"cell": {"a": 2.983, "c": 14.707}, "sites": [["V", "2g", 0, 0, 0.1011], ["V", "2g", 0, 0, 0.3036], ["Mn", "1c", 0.5, 0.5, 0], ["Mn", "2h", 0.5, 0.5, 0.2009], ["Mn", "2h", 0.5, 0.5, 0.3988], ["Fe", "1b", 0, 0, 0.5]], "relaxed_in": "r²SCAN", "starting_structure": "a calculated one from the Alexandria database"}, "values": {"plasma_frequency_eV": 3.29, "rms_fermi_velocity_1e5_m_per_s": 2.85, "resistivity_times_mean_free_path_1e-16_ohm_m2": 15.4, "lowest_plasma_frequency_eV": 2.51, "highest_plasma_frequency_eV": 3.62, "resistivity_times_mean_free_path_along_best_axis_1e-16_ohm_m2": 12.0, "resistivity_times_mean_free_path_along_worst_axis_1e-16_ohm_m2": 35.6, "spin_polarisation_of_current_percent": 16}, "ground_state": {"method": "r²SCAN", "program": "dft", "energy_above_hull_meV_per_atom": 48, "magnetic_order": "ferrimagnetic"}, "notes_on_the_results": {"notes": ["The plasma frequency is 3.62 eV in the ab plane and 2.51 along c, with a root mean square of 3.29.", "The resistivity times λ is 12.0 × 10⁻¹⁶ Ω m² in the ab plane and 35.6 along c, with a harmonic mean of 15.4.", "The mean plasma frequency is 2.51 eV for the majority spin and 2.13 eV for the minority spin, which add in squares. In these sums the two spins have 0.19 and 0.48 states per eV and atom, with root-mean-square velocities of 4.12 and 2.17 × 10⁵ m/s. With one relaxation time, the current's spin polarisation is 16%, in favour of the majority spin."]}, "run_times": {"this_property": ["r²SCAN single point with band energies, 8 runs (10 atoms, 676 k-points, spin-polarised): from 16 s (bands at 156 k-points) to 36 s (bands at 320 k-points) on 16 vCPUs, summing to 3.8 min.", "BoltzTraP2, band interpolation and Boltzmann transport, 4 runs (10 atoms): from 14 s (24 bands, 77 irreducible k-points) to 27 s (24 bands, 972 irreducible k-points) on 4 vCPUs (AMD EPYC), summing to 71 s.", "Together these used 66 vCPU-minutes."]}}